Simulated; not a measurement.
{"material": "amorphous SiO₂/largely crystalline HfO₂ with an oxide layer of 75% Y and 25% Ga", "family": "dipole layers between amorphous silica and largely crystalline hafnia", "design": {"dopant": "Ga", "codopant": "Y", "share": 75}, "added_cations_1e14_per_cm2": {"Ga": 1.81, "Y": 5.44}, "method": "Learned potentials made this structure. NEP89 quenched the two films, and PET-MAD relaxed them, and then, with every mass set to 25 u, melted the middle of the stack at 5000 K, held it at 3200 K for 4.5 ps, cooled it to 1400 K in 9 ps and then to 100 K, and relaxed it. r²SCAN at 500 eV (PAW, Γ point, dipole correction) then relaxed it for up to 12 steps, towards 0.12 eV/Å. Atoms tagged 0 stayed where the potentials put them, and those tagged 2 moved as one body. The undoped stacks' and crystalline oxides' values were calculated beforehand in the DFT code, with the same PAW files. A threshold shift is the vacuum step of a blank, which is the same stack with a layer of HfO₂, less this stack's.", "check_against_measurements": "This method missed its check: for six elements, differences between mean shifts were 0.32 V off, where 0.25 was allowed and predicting no change gives 0.44. That supports a large change's direction, and not its size. The other quantities are unchecked. No measured shift was compared for Ga. Measured with Y alone, in other stacks: −0.14 V for 0.1 nm of its oxide, and −0.22 V for 0.7 nm (Zheng et al., IEEE Transactions on Electron Devices, 2022).", "limits": "There is no silicon channel, gate metal or fixed charge, and the layer was put at the interface by hand. The potentials have no explicit long-range electrostatics. PET-MAD's energies favour large dipoles more than r²SCAN's do, so it probably exaggerates differences between layers. The slab's free faces can set its gap. The melt's height is fixed by an assumed volume for each oxide, which the added thickness mostly repeats.", "note": "This is one small glass. Its step scatters from glass to glass by 0.6 to 1.2 V, depending on the layer, so only the mean of many is a prediction. A state's shares are as the DFT code divides it among the atoms, and another division would give other shares.", "zero_of_the_shifts": "The blank only adds HfO₂ to HfO₂, which should shift nothing, yet its vacuum step lies 0.26 ± 0.05 V from that of the stack with no layer, for an unknown cause. So the zero of these shifts is unsure by about that much, and those from the blank were mostly more negative than the measured ones. This layer's mean shift is negative from the blank and positive from the stack with no layer, so the calculation doesn't show which way it moves a threshold.", "threshold_shift_of_all_cells_V": {"mean": -0.229, "standard_error": 0.067, "cells": 128, "mean_from_the_stack_with_no_layer": 0.036}, "r2SCAN": {"vacuum_step_hafnia_less_silica_eV": -0.491, "slab_gap_eV": 3.718, "highest_filled_state_shares": {"O": 0.96, "Si": 0.0, "Hf": 0.04, "Y": 0.0, "Ga": 0.0}, "lowest_empty_state_shares": {"O": 0.49, "Si": 0.02, "Hf": 0.21, "Y": 0.03, "Ga": 0.24}, "threshold_shift_V": -1.093, "largest_force_left_eV_per_angstrom": 0.106, "dopants": {"Ga": {"effective_coordination_number": 3.8, "oxygen_bond_angstrom": 1.857, "share_of_its_oxygens_on_Si": 0.5, "share_of_its_oxygens_on_Hf": 0.5}, "Y": {"effective_coordination_number": 5.72, "oxygen_bond_angstrom": 2.299, "share_of_its_oxygens_on_Si": 0.67, "share_of_its_oxygens_on_Hf": 0.38}}, "Si_O_Si_bridges": 39, "oxygens_on_one_Si": 19, "O_O_bonds": 0}, "structure_from_the_learned_potentials": {"cell_angstrom": [10.5, 10.5, 29.0], "elements": "O O Si O O O O Si O O O Si O O O Si O Si Si O O O O O O O Si O Si Si O O O Si O O Si O Si O Si O O O O Si O O Si O Si O O O O Si O O Si O O Si Si O O Si Si O Si Si O O O Hf O Hf O Hf Hf Hf Hf Hf O O O O O Hf O O O O O O O Hf O Hf O Hf O Hf O O Hf O Hf O Hf O O O Hf O O O O Hf O O O O O Hf O Hf Hf O O O Hf O Hf O O O O Hf O Hf O O O O Y Y O O Y Y Y O O O Y O O O Ga O O Ga O O", "tags": "01110110011110011111010011011001010100000110011000001100011110110000110111122212122222121112121122212221112212111122212212121121121111112222212111111111111111111111", "positions_angstrom": [[8.967, 6.445, 8.318], [6.222, 9.425, 15.051], [1.196, 3.957, 11.973], [5.094, 6.63, 10.0], [9.405, 0.626, 8.204], [8.973, 6.816, 12.598], [9.14, 5.028, 10.444], [9.169, 3.607, 6.449], [5.308, 5.463, 5.49], [2.885, 2.459, 15.536], [7.887, 0.294, 12.833], [8.284, 6.077, 11.334], [5.589, 7.603, 12.578], [7.286, 8.563, 8.082], [1.901, 3.538, 7.731], [0.321, 9.744, 15.018], [8.798, 0.832, 10.576], [2.042, 4.332, 9.136], [9.84, 10.444, 9.612], [2.763, 9.585, 9.845], [4.008, 9.13, 7.571], [3.628, 4.696, 9.243], [6.119, 5.39, 7.923], [0.86, 5.498, 8.991], [4.09, 0.096, 11.635], [5.474, 1.886, 15.574], [3.455, 10.267, 8.566], [6.206, 1.761, 11.115], [2.483, 10.062, 11.416], [6.698, 5.622, 6.371], [3.082, 10.198, 5.409], [0.612, 0.069, 10.618], [2.336, 0.606, 7.742], [5.35, 0.183, 15.81], [7.866, 4.524, 6.024], [1.965, 0.754, 12.522], [9.377, 0.523, 6.577], [7.292, 7.122, 6.015], [1.704, 3.716, 6.128], [3.676, 7.601, 5.275], [1.979, 0.696, 6.147], [2.327, 8.688, 12.3], [4.453, 4.364, 14.672], [3.804, 6.419, 7.455], [4.608, 0.813, 9.089], [3.463, 4.959, 13.469], [6.47, 9.943, 10.695], [8.884, 2.026, 6.125], [8.414, 7.812, 8.992], [9.402, 3.874, 8.034], [4.685, 5.792, 8.646], [0.396, 0.261, 6.0], [1.679, 3.466, 10.463], [0.038, 3.008, 12.538], [2.661, 4.949, 5.565], [9.754, 5.168, 8.939], [0.123, 4.007, 5.767], [4.696, 3.909, 17.144], [7.388, 0.644, 11.353], [4.318, 5.321, 12.16], [7.819, 7.38, 10.43], [7.172, 8.71, 6.448], [4.386, 3.104, 15.737], [9.987, 9.331, 13.665], [8.358, 9.813, 6.079], [4.127, 9.036, 5.954], [3.829, 6.07, 5.872], [2.122, 2.226, 5.572], [5.457, 6.298, 11.567], [5.204, 0.542, 10.58], [5.762, 9.239, 5.782], [9.594, 8.86, 9.378], [7.314, 3.898, 20.087], [7.794, 8.838, 16.678], [8.987, 1.308, 19.365], [3.768, 9.425, 22.19], [0.267, 5.544, 23.67], [2.016, 1.589, 23.294], [5.8, 7.601, 19.694], [7.264, 4.181, 22.2], [5.396, 6.028, 16.836], [2.017, 6.841, 23.298], [9.007, 5.592, 21.718], [7.269, 7.989, 23.725], [9.004, 0.341, 21.707], [0.266, 7.987, 23.721], [3.776, 9.123, 19.954], [0.266, 4.178, 22.196], [8.651, 9.512, 18.484], [6.267, 7.793, 17.626], [4.089, 7.197, 15.954], [5.519, 8.311, 21.909], [6.971, 5.14, 16.012], [2.015, 5.59, 21.715], [2.965, 6.721, 18.741], [3.725, 0.349, 18.862], [7.264, 2.736, 23.723], [7.266, 9.427, 22.19], [9.013, 3.065, 21.906], [9.277, 7.727, 19.484], [9.016, 8.311, 21.906], [0.265, 9.426, 22.192], [7.261, 0.294, 23.664], [0.303, 3.979, 20.011], [0.009, 0.207, 18.242], [0.166, 9.291, 20.046], [9.012, 1.59, 23.292], [5.515, 3.064, 21.909], [1.911, 8.207, 19.588], [5.518, 5.593, 21.717], [1.421, 8.848, 17.819], [9.814, 9.834, 16.301], [9.098, 3.325, 19.198], [9.121, 3.775, 15.232], [3.768, 0.291, 23.663], [2.018, 3.062, 21.904], [0.267, 2.734, 23.716], [8.992, 5.904, 15.994], [5.514, 0.342, 21.705], [3.767, 7.986, 23.721], [8.104, 7.561, 15.14], [2.017, 8.312, 21.906], [9.1, 4.575, 17.644], [5.518, 6.84, 23.303], [6.821, 0.168, 16.97], [5.515, 3.67, 19.18], [5.514, 1.587, 23.293], [7.551, 7.041, 20.089], [3.659, 4.054, 19.968], [0.258, 0.294, 23.663], [7.168, 0.624, 18.878], [1.874, 0.837, 18.749], [1.941, 5.01, 19.344], [9.066, 7.25, 17.516], [5.238, 1.61, 19.225], [7.184, 2.681, 17.93], [7.263, 5.544, 23.68], [9.015, 6.842, 23.302], [3.763, 2.734, 23.723], [3.766, 4.178, 22.197], [2.013, 0.339, 21.71], [2.744, 6.321, 13.979], [3.766, 5.544, 23.672], [5.514, 5.702, 18.794], [0.674, 3.303, 16.027], [3.924, 8.341, 13.951], [0.844, 0.819, 14.853], [6.559, 9.503, 19.88], [1.961, 7.0, 16.529], [0.71, 7.199, 13.175], [7.604, 8.576, 13.268], [4.336, 10.38, 17.097], [6.843, 5.443, 11.716], [1.567, 8.687, 15.032], [10.22, 0.956, 12.524], [4.051, 10.481, 14.608], [0.518, 6.683, 19.611], [2.443, 3.743, 13.098], [2.632, 1.066, 14.242], [10.316, 2.083, 17.49], [0.952, 5.528, 11.948], [7.814, 3.47, 16.448], [0.292, 6.111, 15.25], [1.674, 4.766, 17.399]]}, "structure_after_r2SCAN": {"cell_angstrom": [10.5, 10.5, 29.0], "elements": "O O Si O O O O Si O O O Si O O O Si O Si Si O O O O O O O Si O Si Si O O O Si O O Si O Si O Si O O O O Si O O Si O Si O O O O Si O O Si O O Si Si O O Si Si O Si Si O O O Hf O Hf O Hf Hf Hf Hf Hf O O O O O Hf O O O O O O O Hf O Hf O Hf O Hf O O Hf O Hf O Hf O O O Hf O O O O Hf O O O O O Hf O Hf Hf O O O Hf O Hf O O O O Hf O Hf O O O O Y Y O O Y Y Y O O O Y O O O Ga O O Ga O O", "tags": "01110110011110011111010011011001010100000110011000001100011110110000110111122212122222121112121122212221112212111122212212121121121111112222212111111111111111111111", "positions_angstrom": [[8.967, 6.445, 8.318], [6.049, 9.337, 14.911], [1.135, 3.895, 11.91], [5.068, 6.647, 9.981], [9.405, 0.626, 8.204], [8.898, 6.713, 12.604], [9.105, 4.991, 10.417], [9.169, 3.607, 6.449], [5.308, 5.463, 5.49], [2.713, 2.386, 15.437], [7.847, 0.324, 12.842], [8.238, 6.025, 11.308], [5.533, 7.534, 12.545], [7.286, 8.563, 8.082], [1.901, 3.538, 7.731], [0.164, 9.629, 14.924], [8.753, 0.799, 10.56], [2.033, 4.325, 9.132], [9.818, 10.438, 9.601], [2.739, 9.58, 9.822], [4.008, 9.13, 7.571], [3.614, 4.703, 9.245], [6.119, 5.39, 7.923], [0.86, 5.498, 8.991], [4.052, 0.082, 11.625], [5.303, 1.792, 15.439], [3.455, 10.267, 8.566], [6.168, 1.77, 11.104], [2.448, 10.032, 11.394], [6.698, 5.622, 6.371], [3.082, 10.198, 5.409], [0.584, 0.063, 10.589], [2.336, 0.606, 7.742], [5.196, 0.094, 15.7], [7.866, 4.524, 6.024], [1.905, 0.731, 12.463], [9.377, 0.523, 6.577], [7.292, 7.122, 6.015], [1.704, 3.716, 6.128], [3.676, 7.601, 5.275], [1.979, 0.696, 6.147], [2.276, 8.653, 12.257], [4.333, 4.286, 14.604], [3.804, 6.419, 7.455], [4.608, 0.813, 9.089], [3.378, 4.894, 13.386], [6.438, 9.94, 10.741], [8.884, 2.026, 6.125], [8.414, 7.812, 8.992], [9.402, 3.874, 8.034], [4.685, 5.792, 8.646], [0.396, 0.261, 6.0], [1.627, 3.407, 10.406], [-0.024, 2.969, 12.515], [2.661, 4.949, 5.565], [9.754, 5.168, 8.939], [0.123, 4.007, 5.767], [4.505, 3.775, 17.053], [7.351, 0.667, 11.366], [4.273, 5.257, 12.102], [7.833, 7.382, 10.44], [7.172, 8.71, 6.448], [4.22, 3.004, 15.636], [9.874, 9.232, 13.541], [8.358, 9.813, 6.079], [4.127, 9.036, 5.954], [3.829, 6.07, 5.872], [2.122, 2.226, 5.572], [5.407, 6.247, 11.534], [5.173, 0.541, 10.592], [5.762, 9.239, 5.782], [9.594, 8.855, 9.356], [7.074, 3.768, 19.94], [7.576, 8.708, 16.564], [8.783, 1.192, 19.237], [3.498, 9.292, 22.039], [-0.003, 5.411, 23.519], [1.746, 1.456, 23.142], [5.548, 7.475, 19.556], [6.994, 4.048, 22.049], [5.214, 5.897, 16.721], [1.747, 6.708, 23.147], [8.737, 5.459, 21.568], [6.999, 7.856, 23.574], [8.734, 0.208, 21.556], [-0.004, 7.854, 23.57], [3.542, 8.995, 19.806], [-0.004, 4.045, 22.044], [8.426, 9.397, 18.351], [6.06, 7.668, 17.487], [3.922, 7.091, 15.874], [5.249, 8.178, 21.758], [6.796, 5.042, 15.9], [1.745, 5.458, 21.564], [2.735, 6.596, 18.65], [3.531, 0.216, 18.72], [6.994, 2.603, 23.572], [6.996, 9.294, 22.039], [8.743, 2.932, 21.756], [9.03, 7.608, 19.361], [8.746, 8.178, 21.755], [-0.005, 9.293, 22.041], [6.991, 0.161, 23.514], [0.054, 3.856, 19.871], [-0.205, 0.096, 18.108], [-0.079, 9.172, 19.907], [8.742, 1.458, 23.142], [5.245, 2.932, 21.758], [1.666, 8.088, 19.459], [5.248, 5.46, 21.566], [1.198, 8.727, 17.691], [9.626, 9.724, 16.176], [8.863, 3.206, 19.042], [8.932, 3.684, 15.066], [3.498, 0.158, 23.512], [1.748, 2.929, 21.753], [-0.003, 2.602, 23.565], [8.811, 5.817, 15.831], [5.244, 0.209, 21.554], [3.497, 7.853, 23.57], [7.918, 7.475, 15.006], [1.747, 8.179, 21.755], [8.94, 4.46, 17.479], [5.248, 6.707, 23.152], [6.631, 0.065, 16.836], [5.268, 3.548, 19.071], [5.244, 1.454, 23.142], [7.294, 6.926, 19.947], [3.406, 3.928, 19.835], [-0.012, 0.161, 23.512], [6.966, 0.505, 18.754], [1.686, 0.708, 18.592], [1.693, 4.892, 19.224], [8.834, 7.121, 17.392], [5.034, 1.491, 19.056], [7.007, 2.576, 17.779], [6.993, 5.412, 23.53], [8.745, 6.709, 23.151], [3.493, 2.601, 23.572], [3.496, 4.045, 22.046], [1.743, 0.206, 21.559], [2.639, 6.242, 13.885], [3.496, 5.411, 23.521], [5.278, 5.582, 18.674], [0.459, 3.228, 15.909], [3.848, 8.253, 13.906], [0.692, 0.703, 14.754], [6.318, 9.388, 19.732], [1.789, 6.881, 16.432], [0.629, 7.118, 13.103], [7.523, 8.553, 13.162], [4.169, 10.251, 16.973], [6.788, 5.382, 11.619], [1.404, 8.572, 14.956], [10.161, 0.91, 12.497], [3.896, 10.392, 14.524], [0.272, 6.566, 19.48], [2.395, 3.67, 12.99], [2.491, 0.98, 14.193], [10.103, 1.961, 17.343], [0.9, 5.465, 11.856], [7.655, 3.381, 16.316], [0.139, 6.003, 15.14], [1.483, 4.646, 17.273]]}, "run_times": ["melt and quench of 2 cells with the learned potential PET-MAD, 64 runs (164 atoms): 2,831 to 5,038 s each on 4 vCPUs (AMD EPYC, Intel Xeon).", "r²SCAN relaxation, 128 runs (164 atoms): 103 to 878 s each on 16 vCPUs (AMD EPYC, Intel Xeon).", "HSE06 single point, 4 runs (164 atoms): 434 to 702 s each on 16 vCPUs (AMD EPYC, Intel Xeon)."]}